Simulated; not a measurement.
{"formula": "Y8RuAg2", "space_group": "C2/m", "property": "electric field gradients and quadrupole couplings", "method": {"name": "r²SCAN", "program": "dft", "known_error": "In our tests on 74 crystals, none a known magnet or with a U, 83 quadrupole couplings lay typically 10% from the measured ones, but small ones can be far off, and in four salts with nearly degenerate d orbitals Fe's Mössbauer splittings were mostly 1.6 to 3 times too large."}, "notes": ["The gradients are for atoms at rest. Vzz is the tensor's principal value of largest size. A coupling is the size of eQVzz/h, for the isotope's tabulated quadrupole moment Q (Stone, IAEA, INDC(NDS)-0833, 2021). A site's number counts its element's sites in the structure's order.", "The gradients are those of the magnetic state, whose order, uneven filling of the orbitals or slight distortion can give a site a gradient or an asymmetry that the structure's symmetry forbids. Where it makes a site's atoms differ, the largest is given. An NQR line leaves out the hyperfine field of that order, which would split it."], "caution": "Some of these results are doubtful; see the notes after them.", "structure": {"cell": {"a": 17.446, "b": 5.262, "c": 6.834, "beta": 108.13}, "sites": [["Y", "4i", 0.0897, 0, 0.4295], ["Y", "4i", 0.1604, 0, 0.9678], ["Y", "4i", 0.3022, 0, 0.6928], ["Y", "4i", 0.4713, 0, 0.2055], ["Ru", "2a", 0, 0, 0], ["Ag", "4i", 0.3163, 0, 0.2857]], "relaxed_in": "r²SCAN", "starting_structure": "a calculated one from the Alexandria database"}, "values": {"sites": {"Y1": {"Vzz_1e21_V_per_m2": -4.66, "asymmetry": 0.53}, "Y2": {"Vzz_1e21_V_per_m2": -5.5, "asymmetry": 0.09}, "Y3": {"Vzz_1e21_V_per_m2": -1.87, "asymmetry": 0.33}, "Y4": {"Vzz_1e21_V_per_m2": 2.84, "asymmetry": 0.17}, "Ru": {"Vzz_1e21_V_per_m2": -6.88, "asymmetry": 0.3, "Vzz_axis": "along b", "isotope": "101Ru", "quadrupole_coupling_size_MHz": 76.5, "highest_NQR_line_MHz": 22.6}, "Ag": {"Vzz_1e21_V_per_m2": -8.65, "asymmetry": 0.36}}}, "ground_state": {"method": "r²SCAN", "program": "dft", "energy_above_hull_meV_per_atom": 44, "magnetic_order": "ferromagnetic", "kind_of_order_is_decided_in_this_method": false}, "notes_on_the_results": {"notes": ["By Löwdin's projections, Ru's d orbitals hold 7.54 electrons, and dxy + dx²−y² − (dxz + dyz)/2 − dz² is −0.04, with z along the axis of Vzz. These counts move charge from anions to cations, so they compare only between sites with like neighbours, and to about 0.03 electron. A positive imbalance makes Vzz more positive, but uneven p orbitals, which aren't counted, often outweigh it.", "At Y1, Y2, Y3, Y4 and Ag, a coarser mesh of k-points may change the gradient by up to a quarter, or by 0.04 × 10²¹ V/m² where it is small.", "The remaining notes are on the crystal's structure and ground state.", "The magnetic order is undecided, since a rougher run with opposed spins, which are slight within the atomic spheres, ended near or below parallel spins and wasn't followed up. DFT often gives a metal weak moments that the real one lacks, so this one's may not be real."]}, "run_times": {"this_property": ["r²SCAN single point with electric field gradients, 2 runs (11 atoms, spin-polarised): 52 s (320 k-points) and 2.1 min (768 k-points) on 16 vCPUs (AMD EPYC).", "r²SCAN single point (11 atoms, 320 k-points, spin-polarised): 62 s on 16 vCPUs (AMD EPYC).", "Together these used 64 vCPU-minutes."]}}